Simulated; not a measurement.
{"series": "Permittivity and gap: perovskite NaTaO₃, as a (hkl) film at −2% biaxial strain", "what_changes": "the film's plane", "about": "These values are gathered from the members' own records, and the series may have further members that aren't given here. A pair of members is compared in the methods that have both. The methods disagree on it if two put it in opposite orders, each by more than any stated margin, and it's otherwise too close to tell if one is within that margin. Signs are counted likewise. A percentage is null where the mean size is within the margin. Agreement between methods doesn't show that they're right.", "quantities": [{"quantity": "1000 over the static permittivity normal to the film", "methods_and_checks": ["DFT in VASP at 0 K, in small ordered cells, from structures that the learned potential PET-MAD proposed. Each functional has its own relaxations. A ferroelectric cell's permittivity is that of one frozen domain. So a dopant or strain that makes it more polar can lower it here, and yet raise it at room temperature, by bringing the Curie point nearer. No such permittivity has a check against measurements. Of the checks against measurements that bear on such cells, r²SCAN+rVV10 passed 2 and missed 3, as the members' records say. "], "members": [{"note": "Its own record lists a doubt.", "PBEsol": 0.3}]}, {"quantity": "1000 over the mean static permittivity", "methods_and_checks": ["DFT in VASP at 0 K, in small ordered cells, from structures that the learned potential PET-MAD proposed. Each functional has its own relaxations. A ferroelectric cell's permittivity is that of one frozen domain. So a dopant or strain that makes it more polar can lower it here, and yet raise it at room temperature, by bringing the Curie point nearer. No such permittivity has a check against measurements. Of the checks against measurements that bear on such cells, r²SCAN+rVV10 passed 2 and missed 3, as the members' records say. "], "members": [{"note": "Its own record lists a doubt.", "PBEsol": 0.7}, {"PBEsol": 9.0}]}, {"quantity": "the permittivity between fields of ±1 MV/cm normal to the film", "methods_and_checks": ["DFT in VASP at 0 K, in small ordered cells, from structures that the learned potential PET-MAD proposed. Each functional has its own relaxations. Of the checks against measurements that bear on such cells, r²SCAN+rVV10 passed none and missed 1, as the members' records say."], "members": [{"note": "Its own record lists a doubt."}]}, {"quantity": "the gap, in eV", "methods_and_checks": ["DFT in VASP at 0 K, in small ordered cells, from structures that the learned potential PET-MAD proposed. Each functional has its own relaxations, but for the hybrids and any G₀W₀, which are on the r²SCAN+rVV10 structures. Of the checks against measurements that bear on such cells, HSE06 passed 1 and missed none, as the members' records say."], "members": [{"note": "Its own record lists a doubt.", "r²SCAN+rVV10": 3.27, "PBEsol": 2.62, "LDA": 2.72, "HSE06": 4.26, "dielectric-dependent hybrid": 4.48}, {"r²SCAN+rVV10": 3.37, "PBEsol": 2.76, "LDA": 2.85, "HSE06": 4.36}, {"r²SCAN+rVV10": 3.41, "PBEsol": 2.81, "LDA": 2.9, "HSE06": 4.41, "dielectric-dependent hybrid": 4.64}]}]}